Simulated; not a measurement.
{"formula": "GeO2", "space_group": "P3_121", "property": "relaxed structure and ground state", "method": {"name": "r²SCAN+D3", "program": "dft", "in_general": "The crystal is relaxed with density functional theory in a plane-wave PAW code, using r²SCAN+D3, with spin. That is r²SCAN, a meta-GGA functional, with the D3(BJ) correction for dispersion forces. DFT starts from a learned potential's guess (PET-MAD or PET-OMat) where that lies near the starting structure, and from the starting structure too where the guess goes far. A few collinear magnetic orders are tried wherever a moment survives, and the relaxation keeps the starting symmetry unless such an order lowers it. All this is at 0 K, for perfectly ordered crystals, without zero-point energy, spin–orbit coupling or a Hubbard U. D3 adds an attraction between pairs of atoms, whose strength goes by their elements and their numbers of neighbours. It is used with Becke–Johnson damping and without its three-body term. D4 has one, but its pair terms differ too, since they depend on charges and have other fitted numbers. In the binding between layers, chains or molecules, that difference outweighed the triples in about half of 38 crystals that we compared. For some elements the pairs' strength can change abruptly with the number of neighbours, which put steps of up to 75 meV per atom in the energies of their measured crystals as we scaled the cells. Such steps turned up with Cr, Mn, Fe, Co, Ni, Ge, Mo, Tc, Ru, Pd, In, Sn, W, Re, Tl and Pb, though seldom with some of them."}, "notes": ["The dispersion term of r²SCAN+D3 can change abruptly with an atom's number of neighbours. As we scaled measured crystals' cells, this put steps of up to 5 meV per atom in the energies of some with Ge. We didn't check this crystal or its elements' references for such a step. One could make its cell and energy wrong."], "structure": {"cell": {"a": 4.946, "c": 5.656}, "sites": [["Ge", "3a", 0.4485, 0, "1/3"], ["O", "6c", 0.0872, 0.6935, 0.4214]], "relaxed_in": "r²SCAN+D3", "starting_structure": "a measured one from the Crystallography Open Database", "before_relaxation": {"space_group": "P3_121", "cell": {"a": 4.989, "c": 5.653}, "sites": [["Ge", "3a", 0.4512, 0, "1/3"], ["O", "6c", 0.0952, 0.6978, 0.4238]]}}, "values": {"volume_Å3_per_atom": 13.32, "density_g_per_cm3": 4.35, "formation_energy_eV_per_atom": -1.782, "band_gap_eV": 4.25, "least_direct_gap_eV": 4.29, "magnetic_order": "none"}, "measured": ["Measured at 298 K: a = 4.989 Å and c = 5.653 Å (Lignie et al., Journal of Applied Crystallography, 2012; COD 2300365). The relaxed volume is 1.7% smaller. In the measured cell, the relaxed fractional coordinates put every atom within 0.04 Å of its measured place."], "notes_on_the_results": {"notes": ["Relaxed GeO₂: space group P3_121, 9 atoms in the primitive cell, 13.32 Å³ per atom, 4.35 g/cm³", "Neighbours: Ge has 4 O (2 at 1.74 and 2 at 1.75 Å) [GeO₄ tetrahedron, angles 106 to 114°]. O has 2 Ge at 1.74 and 1.75 Å (128° apart). The shortest Ge–Ge distance is 3.14 Å.", "Formation energy: −1.782 eV per atom, from Ge (space group Fd-3m) and O₂ molecules.", "Magnetism: no moments survive from a start with parallel spins.", "Band gap (r²SCAN+D3): 4.25 eV, indirect, from a point near k = (0.39, 0, 0.11) to Γ. The least direct gap is 4.29 eV, at Γ. Here k is in the reciprocal axes of the conventional cell."]}, "run_times": {"this_calculation": ["r²SCAN+D3 single point, 2 runs (9 atoms): 8 s (100 k-points, spin-polarised) and 8 s (448 k-points) on 4 vCPUs (AMD EPYC).", "r²SCAN+D3 relaxation (9 atoms, 100 k-points, 7 steps): 11 s on 4 vCPUs (AMD EPYC).", "r²SCAN+D3 single point with band energies, 2 runs (9 atoms, 100 k-points): 6 s (bands at 31 k-points) and 9 s (bands at 75 k-points) on 4 vCPUs (AMD EPYC).", "s-dftd3, D3 dispersion energies at several volumes (9 atoms): 1 s on 4 vCPUs (AMD EPYC).", "Together these used 2.9 vCPU-minutes."]}}